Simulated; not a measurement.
{"series": "the reactions of one O vacancy (at O57, a vacancy of O) in a stack of amorphous Al₂O₃ on bixbyite In₂O₃(001), by the reagent", "what_changes": "the reagent", "about": "These values are gathered from the members' own records, and the series may have further members that aren't given here. A pair of members is compared in the methods that have both. The methods disagree on it if two put it in opposite orders, each by more than any stated margin, and it's otherwise too close to tell if one is within that margin. Signs are counted likewise. A percentage is null where the mean size is within the margin. Agreement between methods doesn't show that they're right.", "quantities": [{"quantity": "the reverse barrier, in eV", "methods_and_checks": [{"for": ["H that leaves"], "about": "Plane-wave PAW DFT, with waves that fade out about a cutoff of 510 eV and end at 561, the one k-point (¼, ¼, ¼) and 0.01 eV of Gaussian smearing. A learned potential proposed each route, and r²SCAN and HSE06 each relaxed its ends and its elastic band, unless a member's note says otherwise. The other hybrids are single points on HSE06's path, and the other functionals on r²SCAN's. Each member has its own lowest route, so the partner atoms can differ, as well as what the series changes. A route has a start and an end. Each is this route's own local minimum, with the reactants or the products side by side, and their lowest form can lie well under it. Against 10 measured activation energies of H₂'s reaction with dangling bonds and of the H's loss, with zero-point terms, HSE06 was 0.35 eV off on average (16% of their size). That missed our marks, but beat predicting no change between like cases. The others' mean misses were: HISS 0.36 eV (17%), r²SCAN 0.39 eV (18%). At the Si and Ge of a channel, its barriers counted from H₂ in the gas were on average 0.33 eV too low (21%), and its energies to free an H atom 0.48 eV too high (18%). Some of the measured barriers count from H₂ dissolved in the oxide, which could move that first error by 0.1 eV (6%) either way. Those are all in Si, SiGe, SiC or SiO₂, and no other material's, passivant's or step's energy was checked. On amorphous Al₂O₃ on bixbyite In₂O₃(001): The disorder of so small a cell leaves a built-in field of about 0.5 V/nm in the film, in HSE06, which shifts its levels with depth."}, {"for": ["H₂"], "about": "Plane-wave PAW DFT, with waves that fade out about a cutoff of 510 eV and end at 561, the one k-point (¼, ¼, ¼) and 0.01 eV of Gaussian smearing. A learned potential proposed each route, and r²SCAN and HSE06 each relaxed its ends and its elastic band, unless a member's note says otherwise. The other hybrids are single points on HSE06's path, and the other functionals on r²SCAN's. Each member has its own lowest route, so the partner atoms can differ, as well as what the series changes. A route has a start and an end. Each is this route's own local minimum, with the reactants or the products side by side, and their lowest form can lie well under it. A site alone was relaxed once from the clean stack's structure, with no search for lower forms. Against 10 measured activation energies of H₂'s reaction with dangling bonds and of the H's loss, with zero-point terms, HSE06 was 0.35 eV off on average (16% of their size). That missed our marks, but beat predicting no change between like cases. The others' mean misses were: HISS 0.36 eV (17%), r²SCAN 0.39 eV (18%). At the Si and Ge of a channel, its barriers counted from H₂ in the gas were on average 0.33 eV too low (21%), and its energies to free an H atom 0.48 eV too high (18%). Some of the measured barriers count from H₂ dissolved in the oxide, which could move that first error by 0.1 eV (6%) either way. Those are all in Si, SiGe, SiC or SiO₂, and no other material's, passivant's or step's energy was checked. On amorphous Al₂O₃ on bixbyite In₂O₃(001): The disorder of so small a cell leaves a built-in field of about 0.5 V/nm in the film, in HSE06, which shifts its levels with depth."}], "members": [{"member": "H that leaves", "note": "The step is H in the O vacancy → the vacancy + H on a nearby anion, in a cell of charge +1. In HSE06 and r²SCAN an atom over 5 Å away moves by over 0.4 Å between the ends, so the energies may include a change in the stack itself. In r²SCAN the program warned that an end may lie above its minimum, which would make the barrier from it too low.", "HSE06": 0.76, "HISS": 0.7, "r²SCAN": 0.67}, {"member": "H₂", "note": "The step is the O vacancy + H₂ → 2 H on its cations. In HSE06 and r²SCAN the program warned that an end may lie above its minimum, which would make the barrier from it too low. In HSE06 the path dips at least 0.07 eV under its start on that side of the top, so the barrier from that dip is higher. The two paths differ in whether In24–H232 changes, so some of the functionals' spread may come from that.", "HSE06": 1.39, "HISS": 1.62, "r²SCAN": 1.3, "r²SCAN+rVV10": 1.27, "RPBE": 1.11}], "agreement": {"margin": 0.05, "all methods": {"on_each_member's_sign": {"agree": 2, "disagree": 0}, "on_each_pair's_order": {"agree": 1, "disagree": 0}}, "HISS against HSE06": {"on_each_member's_sign": {"agree": 2, "disagree": 0}, "on_each_pair's_order": {"agree": 1, "disagree": 0}, "mean_difference": 0.085, "mean_absolute_difference_as_percent_of_the_mean_size": 13.5, "mean_absolute_difference_in_changes_between_members_as_percent_of_their_mean_size": 46.0}, "r²SCAN against HSE06": {"on_each_member's_sign": {"agree": 2, "disagree": 0}, "on_each_pair's_order": {"agree": 1, "disagree": 0}, "mean_difference": -0.09, "mean_absolute_difference_as_percent_of_the_mean_size": 8.4, "mean_absolute_difference_in_changes_between_members_as_percent_of_their_mean_size": 0.0}}}]}